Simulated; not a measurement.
{"formula": "LaRu2Al2B", "space_group": "P4/mmm", "property": "electric field gradients and quadrupole couplings", "method": {"name": "r²SCAN", "program": "dft", "known_error": "In our tests on 74 crystals, 83 quadrupole couplings of various elements lay typically 10% from the measured ones, and within 25% four times in five, though small ones can be far off."}, "notes": ["The gradients are for atoms at rest. Vzz is the tensor's principal value of largest size. A coupling is the size of eQVzz/h, for the isotope's tabulated quadrupole moment Q (Stone, IAEA, INDC(NDS)-0833, 2021)."], "caution": "Some of these results are doubtful; see the notes after them.", "values": {"sites": {"La": {"Vzz_1e21_V_per_m2": -15.0, "asymmetry": 0.0, "isotope": "139La", "quadrupole_coupling_size_MHz": 74.6, "highest_NQR_line_MHz": 16.0}, "Ru": {"Vzz_1e21_V_per_m2": -5.6, "asymmetry": 0.62, "isotope": "101Ru", "quadrupole_coupling_size_MHz": 62.3, "highest_NQR_line_MHz": 17.5}, "Al": {"Vzz_1e21_V_per_m2": -0.43, "asymmetry": 0.0, "Vzz_axis": "along c (towards a neighbouring Al)", "isotope": "27Al", "quadrupole_coupling_size_MHz": 1.52, "highest_NQR_line_MHz": 0.455}, "B": {"Vzz_1e21_V_per_m2": 1.65, "asymmetry": 0.0, "isotope": "11B", "quadrupole_coupling_size_MHz": 1.62, "highest_NQR_line_MHz": 0.811}}}, "structure": {"cell": {"a": 4.213, "c": 5.68}, "sites": [["La", "1a", 0, 0, 0], ["Ru", "2e", 0, 0.5, 0.5], ["Al", "2h", 0.5, 0.5, 0.2498], ["B", "1b", 0, 0, 0.5]], "relaxed_in": "r²SCAN", "starting_structure": "a measured one from the Crystallography Open Database"}, "ground_state": {"method": "r²SCAN", "program": "dft", "energy_above_hull_meV_per_atom": 0, "magnetic_order": "none"}, "notes_on_the_results": {"notes": ["By Löwdin's projections, Al's p orbital along the axis of Vzz holds 0.74 electrons, and the two across it 0.69 each on average. These counts move charge from anions to cations, so they compare only between sites with like neighbours, and to about 0.03 electron. So small an imbalance says little about the gradient.", "At La, Ru and B, a coarser mesh of k-points may change the gradient by up to a quarter, or by 0.04 × 10²¹ V/m² where it is small."]}, "run_times": {"this_property": ["r²SCAN single point with electric field gradients (6 atoms, 3,920 k-points): 12 s on 16 vCPUs (Intel Xeon).", "r²SCAN single point with electric field gradients (6 atoms, 1,792 k-points): 16 s on 4 vCPUs (Intel Xeon).", "r²SCAN single point (6 atoms, 864 k-points): 8 s on 4 vCPUs (AMD EPYC).", "Together these used 4.8 vCPU-minutes."]}}